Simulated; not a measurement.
{"title": "On bare amorphous Al₂O₃, MoF₆ converts the oxide: one Al atom leaves with F ligands, and the rest of the reagent stays", "sort": "conversion", "process": "A model of a step in thermal atomic layer etching. Materials and reagents are varied systematically, so this pair needn't be a known or workable etch.", "surface": "bare amorphous Al₂O₃. The reacting atom is one of the top Al atoms, chosen for its low coordination. It starts with 3 O as neighbours.", "notation": "Each energy is that of its equation's right side less the left, so it's negative where energy is released. What isn't in square brackets is a gas.", "series": [{"series": "On oxides, MoF₆ converts the oxide: a metal atom leaves with F ligands, and the rest of the reagent stays", "what_changes": "the surface", "here": "bare amorphous Al₂O₃"}, {"series": "On bare amorphous Al₂O₃, a reagent converts the oxide: one Al atom leaves with F ligands, and the rest of the reagent stays", "what_changes": "the reagent", "here": "MoF₆"}], "method": {"slab": "The slab was cut from a glass that the learned potential PET-MAD-S 1.6 quenched from the melt, and that r²SCAN+rVV10 relaxed to zero stress. Its lower part is held, and carries three split water molecules. That potential placed the water, and annealed the slab, and r²SCAN+rVV10 then chose among several forms. For this record DFT relaxed all but the 52 held atoms of the slab's 99 (Al₃₆H₆O₅₇), in a periodic cell of 10.36 by 10.70 Å at 90° (1.11 nm²) that is 30 Å high.", "dft": "Plane-wave PAW DFT in our DFT code, with a cutoff of 570 eV (around which the plane waves fade out), the Γ point alone, Gaussian smearing of 0.02 eV and a dipole correction. Each gas is one molecule in a box, at the same cutoff. Structures were converged on r²SCAN+rVV10's own forces, to 0.03 eV/Å unless a doubt says otherwise, by our optimiser, in which a learned potential only chooses the next point. Each energy is then a single point with a search for lower electronic states, magnetic ones included. The values in HSE06-D3(BJ), rev-vdW-DF2, RPBE and ωB97M-V are such single points on r²SCAN+rVV10's structures, and not those methods' own minima or saddles. RPBE has no dispersion term, so can put a state that dispersion binds, as it does a large adsorbed molecule, far too high.", "search": "Each changed surface was searched with the potential PET-MAD-S 1.6, learned from r²SCAN without spin, with D3(BJ) added, in 576 relaxations from random starts, short hot dynamics, ligands placed anew and hops of anions. Only forms in which every ligand is whole and bonded to some metal atom or the new centre, and no other metal atom has moved by over 1.6 Å, were counted. Those counts include a deeper search, from new starts and with more moves of anions, for the surface with 1 Mo in place of its Al atom, and 3 F adsorbed. Molecules' shapes and spins were searched with the learned potential OrbMol-v2. DFT relaxed the lowest one or few of each, and its own lowest is given. A lower form may exist."}, "known_errors": ["This sort of step hasn't been checked against measurements on surfaces.", "A search with twice the effort and another seed led DFT to a form of one of the changed surfaces over 0.1 eV lower in 11 of 46 repeated cases (by up to 1.33 eV). Those repeats were made without any deeper search. On halides, slabs with 1.5 to 2.1 times the atoms changed 12 cases' energies by 0.076 eV on average (2.1% of their mean size), and by at most 0.22. VASP, on the same structures and where it found the same total moments, changed 26 cases' energies by 0.035 eV on average (1.3% of their mean size), and by at most 0.18. A finer k-mesh changed 24 cases' energies by 0.007 eV on average (0.2% of their mean size), and by at most 0.08.", "With two or more ligands on the atom, one search alone can miss a far lower form. ", "Molecules and crystals passed our check of the changes between like cases, against measured or tabulated enthalpies, which include the vibrations that these energies lack. r²SCAN+rVV10's mean errors, with their shares of the enthalpies' mean size, were 0.17 eV (5%) for 19 sublimations of halides, 0.10 eV (9%) for 13 gaseous dimers and adducts, 0.31 eV (33%) for 9 gas reactions that each exchange two to four F for Cl (half of it from InF₃ alone) and 0.33 eV (35%) for 4 reactions that form gaseous acetylacetonates. In the first two groups its values mostly lie above the enthalpies. On r²SCAN+rVV10's structures the four shares were 4, 8, 50 and 52% in HSE06-D3(BJ); 11, 10, 39 and 46% in rev-vdW-DF2; 43, 42, 41 and 53% in RPBE; 4, 5, 35 and 24% in ωB97M-V.", "Energies are electronic ones, extrapolated to no smearing, with no zero-point, thermal or entropy terms and no spin–orbit coupling. They hold for this slab and coverage, and the slab's size wasn't varied for this case.", "These are differences between minima. No barrier was calculated, nor any decomposition of the ligands, and each gas is the one written molecule, though some would condense or form larger ones.", "A conversion counts from the free reagent and the bare surface, so it includes the binding of all that stays. The merely adsorbed reagent may lie far lower, so a negative value doesn't show that the oxide is etched."], "doubts": ["This is one patch of 1.1 nm² of one glass, whose sites differ from each other and from other patches'."], "values": [{"quantity": "energy of the conversion", "definition": "[the starting surface] + MoF₆ → [the surface with 1 Mo in place of its Al atom, and 3 F adsorbed] + AlF₃", "eV": {"r²SCAN+rVV10": -3.58, "HSE06-D3(BJ)": -3.98, "rev-vdW-DF2": -3.47, "RPBE": -3.34, "ωB97M-V": -3.94}, "agreement": "The 4 methods with dispersion agree on the sign, and span 0.51 eV, or 14% of r²SCAN+rVV10's value. RPBE, without dispersion, has the same sign as r²SCAN+rVV10."}], "notes": ["In the converted surface, 1 of the surface's own O has changed site. That state's energy includes this, on which the methods can differ much."], "states": {"about": "All of these are r²SCAN+rVV10's, unless a key names another method. An atom's number is its place in the cell, and a bonded neighbour is any atom within about 1.3 times the sum of the covalent radii. A slab's gap and edges are those of the whole thin slab at its k-points, surface states and underside included, so they aren't the material's own. Where a molecule has no bound empty level, its LUMO is a state of its box. The dipole is the whole cell's, and is positive where its positive end is on top. Numbers differ from state to state. Positions are those of the reacting atom, its ligands and their bonded neighbours, or of the atoms around a vacancy, with the vacuum along +z.", "each": [{"state": "the starting surface", "formula": "Al₃₆H₆O₅₇", "bonded_neighbours_Å": {"Al88": "O71 1.67, O82 1.67, O61 1.76"}, "bonds_that_tie_it_to_the_surface_Å": {"Al88": [1.67, 1.67, 1.76]}, "bader_charges_e": {"Al88": 2.54}, "gap_eV": {"r²SCAN+rVV10": 4.33, "HSE06-D3(BJ)": 5.39}, "band_edges_from_the_vacuum_eV": {"r²SCAN+rVV10": {"highest_filled": -7.2, "lowest_empty": -2.87}, "HSE06-D3(BJ)": {"highest_filled": -8.03, "lowest_empty": -2.64}}, "dipole_e_Å": -0.65}, {"state": "MoF₆", "formula": "MoF₆", "bonded_neighbours_Å": {"Mo1": "F5 1.83, F4 1.83, F7 1.83, F3 1.83, F6 1.83, F2 1.83"}, "bader_charges_e": {"Mo1": 3.25, "F7": -0.54}}, {"state": "the surface with 1 Mo in place of its Al atom, and 3 F adsorbed", "formula": "Al₃₅MoH₆O₅₇F₃", "other_starts_relaxed_by_dft_lie_higher_by_eV": [0.05, 0.48, 0.89, 0.89], "bonded_neighbours_Å": {"Mo99": "O71 1.67, O89 1.81, O82 1.82, O61 2.15, F102 1.85"}, "bonds_that_tie_it_to_the_surface_Å": {"Mo99": [1.81, 1.82, 2.15]}, "ligands'_bonds_to_metal_atoms_Å": ["F: F100–Al75 1.83, F100–Al84 1.97", "F: F101–Al75 1.74, F101–Al88 1.92", "F: F102–Mo99 1.85"], "bader_charges_e": {"Mo99": 2.86, "F100": -0.91, "F101": -0.91, "F102": -0.61, "sum over the ligands": -2.42}, "gap_eV": {"r²SCAN+rVV10": 3.02, "HSE06-D3(BJ)": 4.22}, "band_edges_from_the_vacuum_eV": {"r²SCAN+rVV10": {"highest_filled": -7.62, "lowest_empty": -4.6}, "HSE06-D3(BJ)": {"highest_filled": -8.48, "lowest_empty": -4.26}}, "dipole_e_Å": -0.77}, {"state": "AlF₃", "formula": "AlF₃", "bonded_neighbours_Å": {"Al1": "F4 1.63, F3 1.63, F2 1.63"}, "bader_charges_e": {"Al1": 2.6, "F2": -0.87, "F3": -0.87, "F4": -0.87}, "homo_lumo_gap_eV": {"r²SCAN+rVV10": 8.18, "HSE06-D3(BJ)": 9.33}}]}, "run_times": ["r²SCAN+rVV10 relaxation in our DFT code, with the learned potential PET-MAD choosing the steps, 6 runs (99 to 102 atoms): 42 to 104 s each on 16 vCPUs (AMD EPYC, Intel Xeon).", "r²SCAN+rVV10 single point in our DFT code, with a search for lower electronic states, 6 runs (99 to 102 atoms): 54 to 220 s each on 16 vCPUs (AMD EPYC, Intel Xeon).", "search for low forms with the learned potential PET-MAD and D3(BJ), 4 runs (101 to 102 atoms): 1,586 to 3,659 s each on 16 vCPUs (AMD EPYC).", "search for low forms with the learned potential PET-MAD and D3(BJ), 2 runs (99 atoms): 2,168 to 2,262 s each on 32 vCPUs (AMD EPYC).", "rev-vdW-DF2 single point in our DFT code, with a search for lower electronic states, 2 runs (99 to 102 atoms): 41 to 55 s each on 16 vCPUs (AMD EPYC).", "RPBE single point in our DFT code, with a search for lower electronic states, 2 runs (99 to 102 atoms): 36 to 62 s each on 16 vCPUs (AMD EPYC, Intel Xeon).", "HSE06-D3(BJ) single point in our DFT code, with a search for lower electronic states (99 atoms): 18 s on one H200.", "ωB97M-V single point in our DFT code, with a search for lower electronic states (99 atoms): 24 s on one H200.", "search for a molecule's low forms with the learned potential OrbMol-v2, 2 runs (4 to 7 atoms): 17 to 21 s each on 8 vCPUs (AMD EPYC, Intel Xeon).", "r²SCAN+rVV10 relaxation of a molecule in our DFT code, with the learned potential OrbMol-v2 choosing the steps, 2 runs (4 to 7 atoms): 13 to 21 s each on 16 vCPUs (AMD EPYC).", "r²SCAN+rVV10 single point of a molecule in our DFT code, with a search for lower electronic states, 2 runs (4 to 7 atoms): 29 to 43 s each on 8 vCPUs (AMD EPYC).", "rev-vdW-DF2 single point of a molecule in our DFT code, with a search for lower electronic states, 2 runs (4 to 7 atoms): 18 to 20 s each on 8 vCPUs (AMD EPYC).", "RPBE single point of a molecule in our DFT code, with a search for lower electronic states, 2 runs (4 to 7 atoms): 10 to 12 s each on 8 vCPUs (AMD EPYC).", "HSE06-D3(BJ) single point of a molecule in our DFT code, with a search for lower electronic states (7 atoms): 9 s on one H200.", "ωB97M-V single point of a molecule in our DFT code, with a search for lower electronic states (7 atoms): 19 s on one H200.", "HSE06-D3(BJ) single point in our DFT code, with a search for lower electronic states (102 atoms): 121 s on 16 vCPUs (AMD EPYC).", "ωB97M-V single point in our DFT code, with a search for lower electronic states (102 atoms): 996 s on 16 vCPUs (Intel Xeon).", "HSE06-D3(BJ) single point of a molecule in our DFT code, with a search for lower electronic states (4 atoms): 20 s on 8 vCPUs (AMD EPYC).", "ωB97M-V single point of a molecule in our DFT code, with a search for lower electronic states (4 atoms): 63 s on 8 vCPUs (AMD EPYC)."]}